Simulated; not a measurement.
{"subject": "A step of wet etching: the Si–O bond of Si(OH)₃–OSiH₃, attacked in water by HF₂⁻, with no further water molecules", "context": "The cluster is a free molecule that stands for one site of SiO₂, with no lattice to hold it. The etchant is met in buffered and dilute HF. Clusters and etchants are crossed systematically, so this needn't be a workable etch, and one step's rate isn't a film's etch rate.", "cluster_smiles": "O[Si:1](O)(O)[O:2][SiH3]", "etchant_smiles": "[F-:3].F", "numbered_atoms": "1 is the centre, 2 leaves it, and 3 or an atom like it attacks. Protons on N, O, S and halogens are free to move, so the names are of the starting forms.", "total_charge": -1, "method": {"search": "A learned potential (OrbMol-v2), with a correction for the solvent that we fitted to DFT, searched at random for the complexes, intermediates and saddles, with protons passing directly or by way of the other molecules. It kept only paths on which the named etchant breaks the named bond, though a water may bind the centre too, and which leave the cluster's other bonds whole. So an attack by another of the molecules, on another bond or on a capping group may be faster. Most of that search ran on a quicker network that we taught to copy the potential, which then refined the lowest. All structures are closed shells, so no path by way of radicals, or of the solid's own electrons and holes, was searched.", "structures_and_vibrations": "B3LYP-D4 in PySCF, in a C-PCM continuum of water with SMD's radii (but at least 2 Å for metals), then converged the lowest candidates, followed each saddle downhill to both its ends by relaxations in short steps, and gave the vibrations, by differences of its forces. Its basis is def2-SVP on H to F, and def2-TZVP on heavier atoms without the main groups' f functions, with diffuse functions on N, chalcogens and halogens. Every structure, vibration and energy here is from DFT or beyond. ", "energies": "Final energies are single points by PySCF, in the def2-TZVPD basis with density fitting, in SMD's continuum of water at 25 °C, with SMD18's radii for Br and I and at least 2 Å for each metal. Elements past Kr have def2's scalar-relativistic core potentials, and there is no other relativity, no spin–orbit coupling and no counterpoise correction. The second continuum is C-PCM, with 1.2 times the van der Waals radii (1.32 Å for H, and at least 2.4 Å for metals) and no surface tensions. The values in a vacuum are on the same structures. There most ions with two or more negative charges don't bind their last electrons, which only the basis holds in. CCSD(T) is a composite estimate of its basis limit in a vacuum, with ωB97M-V's solvation energy added: Hartree–Fock in quadruple zeta, MP2's correlation extrapolated from triple and quadruple zeta (both by PySCF), and Psi4's DLPNO-CCSD(T) less its local MP2 in triple zeta, with its normal cut-offs, but for a tight one on pairs and looser ones on triples. The bases are jun-cc-pV(n+d)Z for H, B to F and Al to Cl, cc-pwCVnZ for the d block, and aug-cc-pwCVnZ less its highest diffuse shell for the heavier p block, with core potentials from Cu on. The d block's outer cores and the heavier p block's d shells are correlated, and other cores are frozen. On 14 small reactions of ours, the local approximation was 0.014 eV (0.6% of their mean size) from canonical CCSD(T) on average, and at most 0.04 eV (3%), and bound every complex a little too weakly.", "charges_and_bond_orders": "Charges, Wiberg's bond orders (both in intrinsic atomic orbitals) and frontier levels are ωB97M-V's in SMD. Atoms are numbered by their lines in that point's own structure, and angles are in degrees.", "free_energies": "A free energy adds to each method's energy the zero-point and thermal terms of a rigid rotor and harmonic oscillator, with Grimme's free-rotor entropy for soft modes, at 1 mol/L. Each state is the lowest arrangement that was found for it, with no symmetry number or entropy of conformers, so values are for one bond. Changes of conformer and of hydrogen bonds, the moves of protons away from an intermediate's centre or within the reactants' and products' complexes, and a metal's uptake of water are all taken to be fast.", "barriers_and_rates": "The barrier is the largest rise in free energy along the path, from the separate reactants, their complex, or any intermediate that is reached before that rise's top. B3LYP-D4, with estimated thermal terms, judges which minima off the path are so reached. But where such a minimum seemed deep enough to raise the barrier, and its way in lay within about 30 kJ/mol of that top, ωB97M-V at 25 °C settles it for all methods. Every method's barrier is along the path that is lowest by ωB97M-V, which needn't be its own lowest. Rates are Eyring's, with no tunnelling or recrossing. The continuum is that of pure water at 25 °C at every temperature, which is a rough stand-in for a hot or concentrated bath, and its own entropy is counted in the energy. Bringing molecules together costs a gas's entropy here, so a barrier from the separate reactants probably grows too fast with temperature, by roughly 15 kJ/mol in 100 K, and these rates give no reliable activation energy."}, "known_errors": "These calculations missed their check against measurements, in every method. On 31 measured rates of molecules in water, ωB97M-V's barriers are 13 kJ/mol (17%) off on average, which is over a hundredfold in rate. It orders 49 of 53 clearly different pairs of molecules' rates rightly, but its differences are about as far off as the measured ones are large. Against 19 etch rates of Si, Ge and their compounds, each taken as one site's barrier, it's 27 kJ/mol (30%) off, and orders only 16 of 21 clear pairs rightly, so it doesn't predict selectivities. Its 22 activation energies are 30 kJ/mol (51%) too low on average. No molecule tested an oxidation, fluoride's attack on Si, or any bond of Si or Ge but Si–O, and nothing tested HfO₂, ZrO₂, a low-k film or any III–V compound but AlN. For Si–O bonds, ωB97M-V's barriers are 13 kJ/mol (19%) too high on average for four methylsiloxanes with H₃O⁺ and OH⁻, but 30 (30%) too low against six etch rates of silica. The continuum alone hydrates a small ion too weakly, so with few waters the separate reactants lie too high, by tens of kJ/mol where there are none, and the levels above them are too low. The barrier can still be much higher, with so little water to carry a proton or hydrate the group that leaves. In our own tests, three new searches in place of the one, with an earlier and less thorough way of following them up, moved 102 barriers by 4 kJ/mol (6%) on average, 13 of them by over 10, and by at most 26. Converging and vibrating the structures again in a triple-zeta basis on every atom moved 21 smaller cases' barriers by 1.2 kJ/mol (1.4%) on average, and by at most 4. The forces leave out the grid's response. Adding it, on a finer grid, moved 34 structures' free energies by 0.3 kJ/mol on average (0.4% of a typical barrier), and by at most 3.", "separate_reactants": {"about": "The zero of every level is the cluster alone at 1 mol/L, and the etchant together with its waters at 1 mol/L, each in the continuum.", "cluster": {"centre": "Si2", "centre's_charge": 1.97, "centre's_neighbours": [{"atoms": "Si2–O5", "group": "O(Si), which leaves", "length_ang": 1.618, "bond_order": 0.72, "charge": -1.03, "hydrogen_bonds_accepted": 0}, {"atoms": "Si2–O1", "group": "OH", "length_ang": 1.633, "bond_order": 0.75, "charge": -0.91, "hydrogen_bonds_accepted": 0, "angle_from_the_leaving_atom": 112}, {"atoms": "Si2–O3", "group": "OH", "length_ang": 1.638, "bond_order": 0.75, "charge": -0.92, "hydrogen_bonds_accepted": 0, "angle_from_the_leaving_atom": 105}, {"atoms": "Si2–O4", "group": "OH", "length_ang": 1.633, "bond_order": 0.75, "charge": -0.91, "hydrogen_bonds_accepted": 0, "angle_from_the_leaving_atom": 112}], "highest_filled_eV": -11.136, "lowest_empty_eV": 0.59}, "etchant_with_its_waters": {"molecules": "HF₂⁻", "highest_filled_eV": -11.583}}, "mechanism": "associative: the centre takes a new group, and the bond breaks afterwards", "lowest_path_found": [{"point": "the reactants' complex", "molecules": "Si₂H₆O₄ + HF₂⁻", "free_energy_at_25_C_kJ_per_mol": {"ωB97M-V": -7.7, "PBE0-D3(BJ)": -9.1, "r²SCAN-D4": -15.2, "LC-ωPBE-D3(BJ)": -2.1, "CCSD(T)": -7.0, "ωB97M-V in C-PCM": -7.3}, "energy_without_thermal_terms_by_ωB97M-V_kJ_per_mol": -48.3, "centre": "Si2", "centre's_charge": 1.95, "centre's_neighbours": [{"atoms": "Si2–O5", "group": "O(Si), which leaves", "length_ang": 1.624, "bond_order": 0.71, "charge": -1.03, "hydrogen_bonds_accepted": 0}, {"atoms": "Si2–O1", "group": "OH", "length_ang": 1.633, "bond_order": 0.76, "charge": -0.94, "hydrogen_bonds_accepted": 0, "angle_from_the_leaving_atom": 107}, {"atoms": "Si2–O3", "group": "OH", "length_ang": 1.628, "bond_order": 0.77, "charge": -0.95, "hydrogen_bonds_accepted": 0, "angle_from_the_leaving_atom": 109}, {"atoms": "Si2–O4", "group": "OH", "length_ang": 1.643, "bond_order": 0.73, "charge": -0.92, "hydrogen_bonds_accepted": 0, "angle_from_the_leaving_atom": 109}]}, {"point": "saddle 1", "what": "Between the two ends of its descents, Si2–F7 forms.", "unstable_mode_per_cm": "156i", "that_mode_mostly_changes": ["Si2–F7"], "free_energy_at_25_C_kJ_per_mol": {"ωB97M-V": 23.3, "PBE0-D3(BJ)": 31.2, "r²SCAN-D4": 22.1, "LC-ωPBE-D3(BJ)": 33.8, "CCSD(T)": 25.0, "ωB97M-V in C-PCM": 26.8}, "energy_without_thermal_terms_by_ωB97M-V_kJ_per_mol": -23.9, "centre": "Si2", "centre's_charge": 1.91, "centre's_neighbours": [{"atoms": "Si2–O5", "group": "O(Si), which leaves", "length_ang": 1.669, "bond_order": 0.64, "charge": -1.04, "hydrogen_bonds_accepted": 0}, {"atoms": "Si2–O1", "group": "OH", "length_ang": 1.653, "bond_order": 0.73, "charge": -0.92, "hydrogen_bonds_accepted": 0, "angle_from_the_leaving_atom": 99}, {"atoms": "Si2–O3", "group": "OH", "length_ang": 1.654, "bond_order": 0.72, "charge": -0.92, "hydrogen_bonds_accepted": 0, "angle_from_the_leaving_atom": 99}, {"atoms": "Si2–O4", "group": "OH", "length_ang": 1.656, "bond_order": 0.72, "charge": -0.92, "hydrogen_bonds_accepted": 0, "angle_from_the_leaving_atom": 101}, {"atoms": "Si2–F7", "group": "F", "length_ang": 2.201, "bond_order": 0.21, "charge": -0.64, "hydrogen_bonds_accepted": 1, "angle_from_the_leaving_atom": 178}]}, {"point": "intermediate 1", "what": "an adduct", "molecules": "Si₂H₆O₄F⁻ + HF", "free_energy_at_25_C_kJ_per_mol": {"ωB97M-V": 10.9, "PBE0-D3(BJ)": 17.9, "r²SCAN-D4": 7.9, "LC-ωPBE-D3(BJ)": 19.9, "CCSD(T)": 10.5, "ωB97M-V in C-PCM": 13.9}, "energy_without_thermal_terms_by_ωB97M-V_kJ_per_mol": -44.4, "centre": "Si2", "centre's_charge": 1.91, "centre's_neighbours": [{"atoms": "Si2–O5", "group": "O(Si), which leaves", "length_ang": 1.674, "bond_order": 0.65, "charge": -1.03, "hydrogen_bonds_accepted": 0}, {"atoms": "Si2–O1", "group": "OH", "length_ang": 1.777, "bond_order": 0.51, "charge": -0.84, "hydrogen_bonds_accepted": 1, "angle_from_the_leaving_atom": 91}, {"atoms": "Si2–O3", "group": "OH", "length_ang": 1.679, "bond_order": 0.7, "charge": -0.93, "hydrogen_bonds_accepted": 0, "angle_from_the_leaving_atom": 117}, {"atoms": "Si2–O4", "group": "OH", "length_ang": 1.676, "bond_order": 0.7, "charge": -0.93, "hydrogen_bonds_accepted": 0, "angle_from_the_leaving_atom": 121}, {"atoms": "Si2–F8", "group": "F", "length_ang": 1.757, "bond_order": 0.46, "charge": -0.65, "hydrogen_bonds_accepted": 0, "angle_from_the_leaving_atom": 90}]}, {"point": "saddle 2", "what": "Between the two ends of its descents, Si2–O5 breaks and H15 moves from F8 to O5.", "unstable_mode_per_cm": "197i", "that_mode_mostly_changes": ["F8–H15", "O5–H15", "Si2–O5"], "free_energy_at_25_C_kJ_per_mol": {"ωB97M-V": 28.0, "PBE0-D3(BJ)": 31.7, "r²SCAN-D4": 19.6, "LC-ωPBE-D3(BJ)": 37.2, "CCSD(T)": 28.8, "ωB97M-V in C-PCM": 31.1}, "energy_without_thermal_terms_by_ωB97M-V_kJ_per_mol": -21.6, "centre": "Si2", "centre's_charge": 1.94, "centre's_neighbours": [{"atoms": "Si2–O5", "group": "OH(Si), which leaves", "length_ang": 2.163, "bond_order": 0.27, "charge": -0.95, "hydrogen_bonds_accepted": 0}, {"atoms": "Si2–O1", "group": "OH", "length_ang": 1.655, "bond_order": 0.72, "charge": -0.91, "hydrogen_bonds_accepted": 0, "angle_from_the_leaving_atom": 85}, {"atoms": "Si2–O3", "group": "OH", "length_ang": 1.643, "bond_order": 0.75, "charge": -0.93, "hydrogen_bonds_accepted": 0, "angle_from_the_leaving_atom": 86}, {"atoms": "Si2–O4", "group": "OH", "length_ang": 1.655, "bond_order": 0.72, "charge": -0.91, "hydrogen_bonds_accepted": 0, "angle_from_the_leaving_atom": 85}, {"atoms": "Si2–F7", "group": "F", "length_ang": 1.657, "bond_order": 0.54, "charge": -0.64, "hydrogen_bonds_accepted": 0, "angle_from_the_leaving_atom": 178}], "other_changing_bonds": [{"atoms": "O5–H15", "length_ang": 1.171, "bond_order": 0.45}, {"atoms": "F8–H15", "length_ang": 1.172, "bond_order": 0.37}]}, {"point": "the products' complex", "molecules": "SiH₃O₃F₂⁻ + SiH₄O", "free_energy_at_25_C_kJ_per_mol": {"ωB97M-V": -16.7, "PBE0-D3(BJ)": -5.8, "r²SCAN-D4": -18.3, "LC-ωPBE-D3(BJ)": -3.0, "CCSD(T)": -19.6, "ωB97M-V in C-PCM": -9.7}, "energy_without_thermal_terms_by_ωB97M-V_kJ_per_mol": -77.0, "centre": "Si2", "centre's_charge": 1.95, "centre's_neighbours": [{"atoms": "Si2–O5", "group": "OH(Si), which leaves", "length_ang": 3.789, "bond_order": 0, "charge": -0.95, "hydrogen_bonds_accepted": 0}, {"atoms": "Si2–O1", "group": "OH", "length_ang": 1.677, "bond_order": 0.7, "charge": -0.93, "hydrogen_bonds_accepted": 0}, {"atoms": "Si2–O3", "group": "OH", "length_ang": 1.69, "bond_order": 0.65, "charge": -0.88, "hydrogen_bonds_accepted": 1}, {"atoms": "Si2–O4", "group": "OH", "length_ang": 1.676, "bond_order": 0.7, "charge": -0.93, "hydrogen_bonds_accepted": 0}, {"atoms": "Si2–F7", "group": "F", "length_ang": 1.697, "bond_order": 0.48, "charge": -0.65, "hydrogen_bonds_accepted": 0}, {"atoms": "Si2–F8", "group": "F", "length_ang": 1.743, "bond_order": 0.47, "charge": -0.67, "hydrogen_bonds_accepted": 0}]}], "barrier": {"at_25_C_kJ_per_mol": {"ωB97M-V": 35.7, "PBE0-D3(BJ)": 40.8, "r²SCAN-D4": 37.3, "LC-ωPBE-D3(BJ)": 39.3, "CCSD(T)": 35.8, "ωB97M-V in C-PCM": 38.4}, "range_over_the_methods_kJ_per_mol": 5.1, "that_range_as_percent_of_ωB97M-V's_barrier": 14, "by_ωB97M-V_it_runs": "from the reactants' complex to saddle 2", "its_parts_by_ωB97M-V_kJ_per_mol": {"energy_in_a_vacuum": 29.6, "the_continuum": -2.9, "zero_point_energy": 1.2, "thermal_enthalpy": -3.3, "minus_T_times_entropy": 11.1}, "the_same_rise_by_the_structures'_B3LYP-D4_kJ_per_mol": 54.9}, "rates": [{"celsius": 25, "barrier_by_ωB97M-V_kJ_per_mol": 35.7, "log10_of_the_rate_per_second_with_1_mol_per_L_of_etchant": {"ωB97M-V": 6.5, "PBE0-D3(BJ)": 5.6, "r²SCAN-D4": 6.3, "LC-ωPBE-D3(BJ)": 5.9, "CCSD(T)": 6.5, "ωB97M-V in C-PCM": 6.1}, "log10_of_the_dilute_rate_constant_from_the_separate_reactants_by_ωB97M-V_L_per_mol_s": 7.9}, {"celsius": 80, "barrier_by_ωB97M-V_kJ_per_mol": 37.1, "log10_of_the_rate_per_second_with_1_mol_per_L_of_etchant": {"ωB97M-V": 7.4, "PBE0-D3(BJ)": 6.6, "r²SCAN-D4": 7.3, "LC-ωPBE-D3(BJ)": 6.1, "CCSD(T)": 7.4, "ωB97M-V in C-PCM": 7.0}}], "net_reaction": {"about": "That bond's reaction with the neutral reagent, between separate molecules in the continuum with no explicit water, each at 1 mol/L but for water, which is pure. Against eight measured equilibria, ωB97M-V's net reactions are 28 kJ/mol (109%) too favourable for the four in which HF replaces a borate's OH, and 6 (47%) off on average for the rest. Against the NBS tables (Wagman et al., J. Phys. Chem. Ref. Data 11, Suppl. 2, 1982), ωB97M-V in SMD hydrates a lone HF 14 kJ/mol (43%) too weakly, and a water 4 kJ/mol (16%) too strongly, which by itself makes the side with HF too high.", "smiles": "F + O[Si](O)(O)O[SiH3] >> O[SiH3] + O[Si](O)(O)F", "free_energy_at_25_C_kJ_per_mol": {"ωB97M-V": -29.5, "PBE0-D3(BJ)": -27.8, "r²SCAN-D4": -32.4, "LC-ωPBE-D3(BJ)": -26.5, "CCSD(T)": -28.0, "ωB97M-V in C-PCM": -26.4}, "energy_without_thermal_terms_by_ωB97M-V_kJ_per_mol": -22.8}, "starts_in_the_search": 11967, "series": ["Si–OSiH₃, with OH or F on the centre, in which what changes is the number of F groups on the centre", "Si–OSiH₃, with OH or OSiH₃ on the centre, in which what changes is the number of OSiH₃ groups on the centre", "Si(OH)₂–OSiH₃, with OH or O⁻ on the centre, in which what changes is the number of O⁻ groups on the centre", "Si(OH)₃ bound to another Si through O, in which what changes is the group that leaves", "Si–OSiH₃, with OH or CH₃ on the centre, in which what changes is the number of CH₃ groups on the centre", "Si–OSiH₃, with OH or H on the centre, in which what changes is the number of H groups on the centre", "Si–OSiH₃, with OH or NH₂ on the centre, in which what changes is the number of NH₂ groups on the centre", "Si(OH)₃ bound to SiH₃ through a bridge, in which what changes is the bridge", "Si(OH)₃–OSiH₃ with each etchant"], "structures_ang": {"the separate cluster": ["O -1.291 1.929 0.038", "Si -0.788 0.436 0.470", "O 0.247 0.451 1.739", "O -2.203 -0.311 0.795", "O 0.019 -0.307 -0.720", "Si 1.414 -0.958 -1.309", "H -0.630 2.605 -0.171", "H -0.037 0.858 2.571", "H -2.192 -1.245 1.052", "H 2.207 0.100 -1.977", "H 2.203 -1.549 -0.201", "H 1.050 -2.008 -2.287"], "the reactants' complex": ["O -1.075 -0.664 -0.415", "Si 0.037 0.525 -0.288", "O 0.258 1.032 1.243", "O -0.379 1.848 -1.170", "O 1.443 -0.068 -0.845", "Si 2.448 -1.371 -0.913", "F -3.186 -0.143 1.084", "F -2.039 1.216 2.518", "H -1.927 -0.540 0.077", "H -0.554 1.166 1.797", "H -0.632 1.717 -2.096", "H 2.757 -1.848 0.457", "H 1.805 -2.464 -1.682", "H 3.694 -0.946 -1.590", "H -2.649 0.539 1.823"], "saddle 1": ["O 0.388 0.602 -1.757", "Si -0.063 0.240 -0.209", "O 1.115 0.148 0.949", "O -1.559 0.766 0.269", "O -0.355 -1.392 -0.406", "Si 0.313 -2.832 -0.014", "F 0.384 2.382 0.031", "F -1.118 4.043 0.713", "H 0.603 1.542 -1.862", "H 1.445 1.019 1.216", "H -2.206 0.050 0.349", "H 0.262 -3.066 1.452", "H 1.730 -2.907 -0.455", "H -0.460 -3.899 -0.695", "H -0.480 3.306 0.418"], "intermediate 1": ["O 1.384 -0.978 -0.739", "Si -0.086 -0.486 0.129", "O -1.047 -1.296 -0.985", "O 0.541 -1.253 1.480", "O 0.238 1.129 -0.168", "Si -0.533 2.533 0.199", "F 2.081 -3.269 -0.870", "F -1.517 -0.041 1.048", "H 1.468 -0.574 -1.614", "H -1.992 -1.223 -0.792", "H -0.059 -1.226 2.239", "H -1.903 2.581 -0.372", "H 0.264 3.633 -0.402", "H -0.610 2.757 1.664", "H 1.772 -2.286 -0.815"], "saddle 2": ["O 1.914 0.831 0.410", "Si 0.634 1.326 -0.515", "O 0.537 0.836 -2.080", "O -0.702 1.985 0.206", "O -0.244 -0.584 -0.007", "Si -0.687 -1.248 1.438", "F 1.313 2.800 -0.851", "F -0.531 -1.641 -2.070", "H 1.906 -0.096 0.683", "H 0.169 -0.052 -2.275", "H -1.421 1.374 0.413", "H -1.736 -0.417 2.085", "H 0.484 -1.315 2.350", "H -1.214 -2.615 1.208", "H -0.423 -1.186 -0.995"], "the products' complex": ["O 2.050 -0.415 0.407", "Si 0.953 0.779 0.834", "O -0.107 1.394 -0.330", "O 0.862 1.327 2.415", "O -1.771 -0.274 -1.581", "Si -1.804 -1.856 -1.115", "F -0.199 -0.416 1.186", "F 2.108 2.022 0.438", "H 2.902 -0.060 0.117", "H 0.247 2.135 -0.843", "H 1.441 2.082 2.588", "H -2.610 -2.559 -2.145", "H -2.460 -2.052 0.203", "H -0.448 -2.459 -1.074", "H -1.163 0.352 -1.100"]}, "run_times": ["search by a learned potential (OrbMol-v2) plus a model of solvation, 2 runs (12 to 15 atoms): 74 to 955 s each on 16 vCPUs (AMD EPYC).", "convergence of saddles, with the descents to their ends, by B3LYP-D4 in C-PCM water, in PySCF, 2 runs (15 atoms): 396 to 426 s each on 4 vCPUs (AMD EPYC).", "relaxation of the lowest candidates by B3LYP-D4 in C-PCM water, in PySCF, 9 runs (2 to 15 atoms): 12 to 271 s each on 4 vCPUs (AMD EPYC, Intel Xeon).", "vibrations by B3LYP-D4 in C-PCM water, in PySCF, 5 runs (15 atoms): 132 to 159 s each on 16 vCPUs (AMD EPYC).", "vibrations by B3LYP-D4 in C-PCM water, in PySCF, 5 runs (2 to 12 atoms): 6 to 177 s each on 4 vCPUs (AMD EPYC).", "search by a learned potential (OrbMol-v2) plus a model of solvation, 4 runs (2 to 8 atoms): 11 to 142 s each on 4 vCPUs (AMD EPYC).", "def2-TZVPD single points in PySCF, in four functionals in SMD water, and in ωB97M-V also in C-PCM and a vacuum, 10 runs (2 to 15 atoms): 11 to 278 s each on 4 vCPUs (AMD EPYC, Intel Xeon)."]}